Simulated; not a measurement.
{"formula": "AgAu4Zn4", "space_group": "I4/m", "property": "electric field gradients and quadrupole couplings", "method": {"name": "r²SCAN", "program": "dft", "known_error": "These runs use's own PAW data, which differ from the ground state's."}, "notes": ["The gradients are for atoms at rest. Vzz is the tensor's principal value of largest size. A coupling is the size of eQVzz/h, for the isotope's tabulated quadrupole moment Q (Stone, IAEA, INDC(NDS)-0833, 2021).", "Spin–orbit coupling is left out, which can move the gradients at and beside Au. In our tests it moved some heavy elements' by next to nothing, and Bi's in Bi₂Se₃ by over half."], "caution": "Some of these results are doubtful; see the notes after them.", "values": {"sites": {"Ag": {"Vzz_1e21_V_per_m2": -5.09, "asymmetry": 0.0}, "Au": {"Vzz_1e21_V_per_m2": 5.02, "asymmetry": 0.4, "Vzz_axis": "at right angles to c", "isotope": "197Au", "quadrupole_coupling_size_MHz": 66.4, "highest_NQR_line_MHz": 34.1}, "Zn": {"Vzz_1e21_V_per_m2": 3.34, "asymmetry": 0.64, "isotope": "67Zn", "quadrupole_coupling_size_MHz": 9.86, "highest_NQR_line_MHz": 2.77}}}, "structure": {"cell": {"a": 8.261, "c": 4.261}, "sites": [["Ag", "2a", 0, 0, 0], ["Au", "8h", 0.3016, 0.3551, 0], ["Zn", "8h", 0.0171, 0.6596, 0]], "relaxed_in": "r²SCAN", "starting_structure": "a calculated one from the Alexandria database"}, "ground_state": {"method": "r²SCAN", "program": "dft", "energy_above_hull_meV_per_atom": 75, "magnetic_order": "none"}, "notes_on_the_results": {"notes": ["By Löwdin's projections in the DFT code, Au's d orbitals hold 9.78 electrons, and dxy + dx²−y² − (dxz + dyz)/2 − dz² is 0.00, with z along the axis of Vzz. These counts move charge from anions to cations, so they compare only between sites with like neighbours, and to about 0.03 electron. A positive imbalance makes Vzz more positive, but uneven p orbitals, which aren't counted, often outweigh it.", "The gradient at Au is less sure than the known error says. Those of linear gold(I) were 11 to 38% too small, and those of square-planar gold(III) up to 1.9 mm/s off, most of all where the measured one is near zero.", "At Ag and Zn, a coarser mesh of k-points may change the gradient by up to a quarter, or by 0.04 × 10²¹ V/m² where it is small."]}, "run_times": {"this_property": ["r²SCAN single point with electric field gradients (9 atoms, 2,880 k-points): 69 s on 4 vCPUs (Intel Xeon).", "r²SCAN single point with electric field gradients on a coarser k-mesh as a check (9 atoms, 1,296 k-points): 48 s on 4 vCPUs (Intel Xeon).", "r²SCAN single point (9 atoms, 648 k-points): 39 s on 4 vCPUs (Intel Xeon).", "Together these used 10 vCPU-minutes."]}}